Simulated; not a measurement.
{"formula": "NiPt2Se6", "space_group": "C2/m", "property": "Seebeck coefficient against doping and temperature", "of": {"carriers": "holes"}, "method": {"name": "Boltzmann equation at a constant relaxation time, on r²SCAN's bands with spin–orbit coupling and without rVV10", "program": "The DFT code and BoltzTraP2 26.3.1", "known_error": "In our tests on six undoped semimetals at 300 K, it had the wrong sign in four, and missed the measured coefficients by 9 to 177 μV/K. In later tests with the DFT code on ScAs and WSi₂, whose bands overlap by over 1 eV, it had the right signs, and missed their small coefficients by up to 7 μV/K. In our tests on 18 doped crystals with gaps under 1 eV in r²SCAN, it missed 76 measured coefficients by 24 μV/K in the median, and nine in ten by under 100. Our checks add no k-points between the lines that a note describes, so a value can occasionally be off by several times what they show, above all where many bands cross near an edge, as in a supercell."}, "notes": ["Each mass is that of one parabolic band with as many holes and the same conductivity or Seebeck coefficient. Those are of the holes alone, and count the undoped crystal's own among them.", "The values without an axis are for grains of all orientations side by side. In so low a symmetry the axes are the conductivity's principal ones, which are found anew at each doping and temperature.", "While one sign of carrier conducts, the coefficient depends on how the relaxation time changes with energy, and not on its length. The second set of values has scattering in proportion to the density of states, which in doped crystals missed measurements by more, nearly always falling short, and sometimes had the wrong sign. Among undoped semimetals it had the measured sign in CoSi, NbP, NbAs, TaAs and ScAs, but on r²SCAN's bands not in Fe₂VAl.", "Doping only moves the Fermi level in the static crystal's bands, which is crude at 10²¹ per cm³. Phonon drag and polarons are left out, and whether the crystal can be so doped or so heated isn't calculated."], "caution": "Some of these results are doubtful; see the notes after them.", "structure": {"cell": {"a": 11.581, "b": 3.628, "c": 10.14, "beta": 113.79}, "sites": [["Ni", "2a", 0, 0, 0], ["Pt", "4i", 0.3363, 0, 0.6705], ["Se", "4i", 0.0031, 0, 0.237], ["Se", "4i", 0.3259, 0, 0.4181], ["Se", "4i", 0.3514, 0, 0.923]], "relaxed_in": "r²SCAN+rVV10", "starting_structure": "a calculated one from the Alexandria database"}, "values": {"net_doping_per_cm3": [1e+18, 1e+19, 1e+20, 1e+21], "seebeck_coefficient_microvolt_per_K": {"300 K": [-63, -60, -29, 26], "600 K": [-72, -71, -51, 50], "900 K": [-61, -60, -47, 54]}, "seebeck_coefficient_with_scattering_by_density_of_states_microvolt_per_K": {"300 K": [1, 3, 24, 18], "600 K": [22, 23, 32, 30], "900 K": [36, 36, 40, 34]}, "seebeck_coefficient_by_axis_microvolt_per_K": {"best conducting": {"300 K": [-21, -19, 4, 35], "600 K": [-25, -24, -8, 63], "900 K": [-51, -49, -10, 71]}, "second": {"300 K": [-105, -104, -31, 18], "600 K": [-74, -72, -45, 34], "900 K": [-22, -21, -33, 38]}, "third": {"300 K": [-80, -76, -85, 25], "600 K": [-134, -134, -125, 52], "900 K": [-126, -126, -121, 43]}}, "conductivity_over_relaxation_time_1e18_per_ohm_m_s": {"300 K": [12, 12, 11, 27], "600 K": [18, 18, 17, 27], "900 K": [24, 24, 23, 28]}, "conductivity_over_relaxation_time_by_axis_1e18_per_ohm_m_s": {"best conducting": {"300 K": [15, 15, 15, 36], "600 K": [21, 21, 21, 36], "900 K": [26, 26, 26, 37]}, "second": {"300 K": [11, 10, 8.5, 35], "600 K": [18, 18, 17, 33], "900 K": [26, 26, 26, 33]}, "third": {"300 K": [9.6, 9.5, 8.5, 9.9], "600 K": [15, 15, 13, 11], "900 K": [19, 19, 18, 14]}}, "undoped_seebeck_coefficient_microvolt_per_K": {"300 K": -63, "600 K": -73, "900 K": -61}, "undoped_seebeck_coefficient_with_scattering_by_density_of_states_microvolt_per_K": {"300 K": 1, "600 K": 22, "900 K": 36}, "undoped_seebeck_coefficient_by_axis_microvolt_per_K": {"best conducting": {"300 K": -21, "600 K": -25, "900 K": -51}, "second": {"300 K": -105, "600 K": -74, "900 K": -22}, "third": {"300 K": -80, "600 K": -134, "900 K": -126}}, "undoped_conductivity_over_relaxation_time_1e18_per_ohm_m_s": {"300 K": 12, "600 K": 18, "900 K": 24}, "undoped_conductivity_over_relaxation_time_by_axis_1e18_per_ohm_m_s": {"best conducting": {"300 K": 15, "600 K": 21, "900 K": 26}, "second": {"300 K": 11, "600 K": 18, "900 K": 26}, "third": {"300 K": 9.7, "600 K": 15, "900 K": 19}}, "undoped_carriers_of_each_sign_per_cm3": {"300 K": 1.2e+20, "600 K": 2.3e+20, "900 K": 3.7e+20}, "fermi_level_below_the_valence_band_top_eV": {"300 K": [0.03, 0.03, 0.05, 0.26], "600 K": [0.05, 0.05, 0.07, 0.26], "900 K": [0.08, 0.08, 0.09, 0.25]}, "conductivity_mass_in_electron_masses": {"300 K": [0.85, 0.85, 0.85, 1.1], "600 K": [0.91, 0.91, 0.91, 1.1], "900 K": [0.99, 0.99, 0.99, 1.1]}, "seebeck_mass_in_electron_masses": {"300 K": [1.4, 1.4, 1.3, 0.88], "600 K": [1.1, 1.1, 1.1, 0.95], "900 K": [1.1, 1.1, 1.1, 1.0]}, "highest_power_factor_over_relaxation_time_1e10_W_per_m_K2_s": {"300 K": 2.7, "600 K": 6.6, "900 K": 8.1}, "doping_at_that_power_factor_per_cm3": {"300 K": 5e+20, "600 K": 1e+21, "900 K": 1e+21}, "seebeck_coefficient_at_that_power_factor_microvolt_per_K": {"300 K": 41, "600 K": 50, "900 K": 54}, "overlap_of_these_bands_eV": 0.09}, "ground_state": {"method": "r²SCAN+rVV10", "program": "dft", "energy_above_hull_meV_per_atom": 30, "magnetic_order": "none"}, "notes_on_the_results": {"notes": ["The undoped crystal's own electrons and holes change the coefficient by 10 μV/K or more up to 10²⁰ per cm³ at 300 K, up to 10²⁰ at 600 K and up to 10²¹ at 900 K, and the second set's often at heavier doping and lower temperature too. Those values, of which some even have their sign reversed, hang on the overlap, and on giving electrons and holes the same relaxation time. r²SCAN can close a real gap. HSE06 gives these bands a gap of 0.11 eV.", "The bands have an overlap of 0.09 eV, against an overlap of 0.05 eV without spin–orbit coupling. A narrow gap or an overlap can change much with the method, and these results with it.", "Within 0.3 eV of their top, the valence bands have maxima at Γ (one valley).", "The sums count the calculated bands' states within 1.2 eV of the band edges, with BoltzTraP2's limit on the Fermi function's argument (fd._FD_XMAX) set to 60. For the second set, our script finds the mean squared velocity at each energy in bins of 0.005 meV, on up to eight randomly shifted k-meshes.", "BoltzTraP2 interpolated the bands from 3,219 k-points that symmetry leaves distinct, and misses further points near the edges by about 1 meV. The crystal's lattice planes lie up to 9.3 Å apart, so each k-point near a band edge was put on a line of 16 across the zone, at right angles to those planes. As a check, the sums were repeated with lines of half as many, and with a Fourier series that is smoother from one line to the next, and on a coarser mesh of the interpolated bands, each time with other random shifts. That changes the given tables of Seebeck coefficients and conductivities by 1% or less, with a coefficient's size taken as at least 86 μV/K and at most 500.", "If the real crystal has a gap, even HSE06 may leave it too narrow or closed, since the structure was relaxed without one, which can move the bonds that set it.", "The undoped values hang on the overlap, and the coefficient above all on the assumption that electrons and holes have the same relaxation time. At 300, 600 and 900 K the two sets disagree even in its sign, so the bands alone don't settle it.", "The highest power factor is sought among the dopings of 10¹⁷ to 10²¹ per cm³ that give the coefficient the carriers' own sign, and leave the Fermi level within 0.5 eV of the overlap. At 600 and 900 K it is still rising at one of those limits. At 300, 600 and 900 K its coefficient is under 100 μV/K in size, so the carriers' own conduction of heat would leave a poor thermoelectric.", "The remaining notes are on the crystal's structure and ground state.", "The ground state's bands, in r²SCAN+rVV10, touch or overlap only slightly, and that functional can close a real gap.", "Spin–orbit coupling takes the ground state's density of states at the Fermi level from 0.11 to 0.14 per eV per atom."]}, "run_times": {"this_property": ["r²SCAN single point (9 atoms, 54 k-points): 10 s on 4 vCPUs (Intel Xeon).", "r²SCAN single point (9 atoms, 540 k-points): 14 s on 16 vCPUs (AMD EPYC).", "r²SCAN single point with band energies, 3 runs (9 atoms, 288 k-points): from 6 s (bands at 38 k-points) to 33 s (bands at 316 k-points) on 16 vCPUs, summing to 55 s.", "r²SCAN+SOC single point with band energies, 5 runs (9 atoms, 288 k-points): from 32 s to 98 s (both of those: bands at 133 k-points) on 16 vCPUs, summing to 5.4 min.", "r²SCAN+SOC single point with band energies, 11 runs (9 atoms, 288 k-points): from 54 s to 3.8 min (both of those: bands at 241 k-points) on 16 vCPUs (Intel Xeon), summing to 21 min.", "BoltzTraP2, band interpolation and Boltzmann transport, 4 runs (9 atoms, 8 bands): from 21 s (1,615 irreducible k-points) to 90 s (3,219 irreducible k-points) on 4 vCPUs (AMD EPYC), summing to 4.0 min.", "BoltzTraP2, band interpolation and search for valleys (9 atoms, 8 bands, 575 irreducible k-points): 5 s on 4 vCPUs (AMD EPYC).", "Together these used 7.7 vCPU-hours."]}}